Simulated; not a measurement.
{"formula": "K2MgBeP2", "space_group": "Ibam", "property": "effective masses", "method": {"name": "r²SCAN+rVV10 without spin–orbit coupling or phonons, as the bare bands' conductivity masses, averaged over each edge's carriers at 300 K", "program": "The DFT code and BoltzTraP2 26.3.1", "known_error": "In our tests against HSE06 with spin–orbit coupling, r²SCAN's mean masses were 8% off for the electrons of 12 semiconductors and 13% off for the holes of nine, which were mostly too light."}, "notes": ["A carrier's mass is the harmonic mean over directions.", "The distance to the next band is the least at one k-point, among the states within 0.1 eV of the edge.", "Coordinates of k are in the reciprocal axes of the conventional cell.", "The remaining notes are on the crystal's structure and ground state.", "The gap in r²SCAN+rVV10 is typically 20 to 30% too narrow, by our tests."], "values": {"electron_mass_mₑ": 0.47, "electron_masses_by_direction_mₑ": {"along a": 0.35, "along c": 0.36, "along b": 1.3}, "electron_density_of_states_mass_mₑ": 0.53, "effective_density_of_conduction_states_at_300_K_per_cm3": 9.7e+18, "conduction_bottom_at": "Γ", "distance_to_the_next_conduction_band_eV": 0.3, "hole_mass_mₑ": 0.84, "hole_masses_by_direction_mₑ": {"along c": 0.54, "along a": 0.6, "along b": 14}, "hole_density_of_states_mass_mₑ": 1.9, "effective_density_of_valence_states_at_300_K_per_cm3": 6.7e+19, "valence_top_at": "zone-boundary point k = (0, 1, 0)", "distance_to_the_next_valence_band_eV": 0.0}, "structure": {"cell": {"a": 5.93, "b": 14.854, "c": 5.943}, "sites": [["K", "8j", 0.2497, 0.1773, 0], ["Mg", "4a", 0, 0, 0.25], ["Be", "4b", 0.5, 0, 0.25], ["P", "8j", 0.2194, 0.4143, 0]], "relaxed_in": "r²SCAN+rVV10", "starting_structure": "a calculated one from the Alexandria database"}, "ground_state": {"method": "r²SCAN+rVV10", "program": "dft", "energy_above_hull_meV_per_atom": 78, "magnetic_order": "none"}, "run_times": {"this_property": ["r²SCAN+rVV10 single point with band energies (12 atoms, 32 k-points, bands at 40 k-points): 14 s on 4 vCPUs (Intel Xeon).", "r²SCAN+rVV10 single point with band energies, 5 runs (12 atoms, 32 k-points): from 8 s (bands at 256 k-points) to 19 s (bands at 254 k-points) on 16 vCPUs, summing to 73 s.", "BoltzTraP2, band interpolation and Boltzmann transport (12 atoms, 5 bands, 733 irreducible k-points): 31 s on 4 vCPUs (AMD EPYC).", "Together these used 22 vCPU-minutes."]}}